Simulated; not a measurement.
{"what": "The passage of one Zr atom through monolayer 1T-ZrS₂ with one S vacancy in the upper face.", "series": ["Metals through monolayer 1T-ZrS₂ with one S vacancy in the upper face (the metal changes)", "Zr through openings in monolayer 1T-ZrS₂ (the opening changes)", "Zr through sheets with one chalcogen vacancy in the upper face (the sheet changes)"], "method": "Plane-wave PAW DFT in our DFT code, with a smooth cutoff about 330 eV, Gaussian smearing of 0.01 eV, a dipole correction and a search for lower electronic states at each minimum and top. Structures, and every value that names no other method, are from r²SCAN+rVV10 on Γ alone, at its own lattice constant. The values of HSE06+rVV10, rev-vdW-DF2, RPBE are single points at those structures, and not their own minima or saddles. HSE06's rVV10 has our DFT code's own fitted damping. RPBE has no dispersion. Each value under energies includes the change that r²SCAN+rVV10 gave on a Γ-centred 3×3 k-mesh. The periodic cell is neutral, with one guest, and the sheet free-standing, with no substrate, metal film or field. Energies are static, with no zero-point or thermal terms, and with collinear spin and no spin–orbit coupling.", "search": "The learned potential PET-MAD-S 1.6 proposed the structures: it dropped the atom on up to ten spots of each face (or of one, where they're alike) and put it at 16 random places in the sheet, all within 2.7 Å of the defect's middle, and relaxed 13 ways through, of which 3 had their minima relaxed in DFT. The minima and tops given here were then relaxed in r²SCAN+rVV10, with every atom free and the cell fixed, the tops by a climbing elastic band. The atom was also dropped into the widest channel in r²SCAN+rVV10 itself. The path is the lowest over all those hops, which may be joined through copies by symmetry. Hops that looked far lower than the highest weren't climbed. No path was tried on which the atom stays behind in place of one of the sheet's, so a lower route may exist.", "lab_check": "The barriers are unchecked, as we found no measured one for a metal's passage through a known opening. Against related measurements, mostly on supported sheets or bulk crystals, r²SCAN+rVV10 missed two of our marks. Taking a top under the free atom's energy plus 0.3 eV as passable, it gave 4 of 5 reported outcomes (3 of them inferred with DFT's help), but not the only one that was blocked, Au at bilayer silica. For K on graphene it gave a binding 46% (0.46 eV) stronger, and a height just over 7% lower, than those on graphite, against marks of 25% and 7%. It met our marks on 6 bond lengths in graphene's holes (1.2% off on average; 4 are EXAFS fits of N-doped carbon powders) and on adatoms' sites and magnetism (5 of 6 right, but not Co's site).", "known_errors": "The search can miss a lower path or minimum. A second one, with other random starts and twice the effort, moved 5 of 58 random cases' barriers by over 0.1 eV: one down by 0.4 eV (53%), and four up by 8 to 14%. Another learned potential led DFT to a barrier over 0.1 eV lower in 2 of 27 (by 4 to 5%), and to such a deeper minimum in 1 of 28 (by 7% of its binding). Cells about twice as large moved 10 barriers by 0.05 eV on average (1.5% of their mean, but 45% of the smallest), and their binding energies by up to 7%, though the cases that depend most on the k-mesh weren't among them. In 4 cases VASP, on the same structures, differed by up to 0.02 eV in the barrier (at most 8%) and up to 0.13 eV in the binding energy (29% of that one).", "definitions": "A minimum counts if the guest has pulled none of the sheet's atoms from its place and lies within 3.5 Å of the defect's axis, or else only where no other was found. A landing is the lowest such one that an atom dropped from that side relaxed into, which can lie within the sheet, or at which the proposed paths stopped at over 1.9 Å from the middle on that side, if the way from there has the same top. A barrier is the path's top over that landing, so it leaves out the energy to get away again afterwards. The binding energy is the free atom's and the empty sheet's, less that of the deepest minimum that counts, which needn't lie on the path. A height is over the sheet's middle plane, as that lies about the atom. The solid metal is hcp Zr.", "empty_sheet": {"cell": "Zr16S31", "unstrained_lattice_constant_A": 3.678, "faces_are_alike": false, "widest_straight_channel_radius_to_the_nuclei_A": 2.06, "cell_moment_muB": {"r²SCAN+rVV10": 0.0, "HSE06+rVV10": 0.0, "rev-vdW-DF2": 0.0, "RPBE": 0.0}, "highest_filled_and_lowest_empty_level_from_the_upper_vacuum_eV": {"r²SCAN+rVV10": [-5.3, -5.15], "HSE06+rVV10": [-5.33, -5.0]}, "about": "This is the lowest form that was found from starts near the plain cut. One whose atoms have hopped to other sites could be lower.", "largest_move_as_the_opening_relaxed_A": 0.44}, "free_atom_moment_muB": {"r²SCAN+rVV10": 4.0, "HSE06+rVV10": 4.0, "rev-vdW-DF2": 2.0, "RPBE": 2.0}, "outcome": "A trap lies on the path, out of which the atom has to climb about 2.3 eV in r²SCAN+rVV10, more than the barrier from above.", "energies": {"barrier_from_above_eV": {"r²SCAN+rVV10": 1.32, "HSE06+rVV10": 1.34, "rev-vdW-DF2": 1.08, "RPBE": 1.0}, "barrier_from_below_eV": {"r²SCAN+rVV10": 2.04, "HSE06+rVV10": 2.18, "rev-vdW-DF2": 1.77, "RPBE": 1.71}, "binding_energy_eV": {"r²SCAN+rVV10": 5.95, "HSE06+rVV10": 6.37, "rev-vdW-DF2": 6.44, "RPBE": 5.72}, "top_over_the_free_atom_eV": {"r²SCAN+rVV10": -3.66, "HSE06+rVV10": -3.92, "rev-vdW-DF2": -4.33, "RPBE": -3.67}, "top_over_the_deepest_minimum_eV": {"r²SCAN+rVV10": 2.29, "HSE06+rVV10": 2.45, "rev-vdW-DF2": 2.11, "RPBE": 2.05}, "deepest_minimum_over_the_solid_metal_eV": {"r²SCAN+rVV10": 0.01}, "top_over_the_solid_metal_eV": {"r²SCAN+rVV10": 2.3}, "deepest_minimum_over_an_adatom_on_the_perfect_sheet_eV": {"r²SCAN+rVV10": -0.56, "HSE06+rVV10": -0.8, "rev-vdW-DF2": -0.48, "RPBE": -0.46}, "top_over_an_adatom_on_the_perfect_sheet_eV": {"r²SCAN+rVV10": 1.73, "HSE06+rVV10": 1.65, "rev-vdW-DF2": 1.63, "RPBE": 1.59}}, "landing_from_above": {"height_A": 2.33, "nearest_neighbours_A": {"S": [2.43, 2.43], "Zr": [3.08, 3.08, 3.43]}, "guest_hirshfeld_moment_muB": 0.0, "guest_bader_charge_e": 1.01, "largest_move_of_a_sheet_atom_A": 0.46, "cell_moment_muB": {"r²SCAN+rVV10": 0.0, "HSE06+rVV10": 0.0, "rev-vdW-DF2": 0.0, "RPBE": 0.0}, "highest_filled_and_lowest_empty_level_from_the_upper_vacuum_eV": {"r²SCAN+rVV10": [-4.97, -4.61], "HSE06+rVV10": [-5.07, -4.45]}}, "landing_from_below": {"height_A": -2.25, "nearest_neighbours_A": {"S": [2.43, 2.43, 2.43], "Zr": [3.11, 3.11, 3.11]}, "guest_hirshfeld_moment_muB": 0.0, "guest_bader_charge_e": 1.22, "largest_move_of_a_sheet_atom_A": 0.29, "cell_moment_muB": {"r²SCAN+rVV10": 0.0, "HSE06+rVV10": 0.0, "rev-vdW-DF2": 0.0, "RPBE": 0.0}, "highest_filled_and_lowest_empty_level_from_the_upper_vacuum_eV": {"r²SCAN+rVV10": [-5.74, -5.26], "HSE06+rVV10": [-5.9, -5.13]}}, "deepest_minimum": {"height_A": 2.49, "nearest_neighbours_A": {"S": [2.42, 2.43, 2.44], "Zr": [3.07, 3.18, 3.19]}, "guest_hirshfeld_moment_muB": 0.0, "guest_bader_charge_e": 1.41, "sheet_bonds_opened": ["S–Zr from 2.61 to 4.68 Å"], "sheet_bonds_made": ["S–Zr from 4.64 to 2.63 Å"], "largest_move_of_a_sheet_atom_A": 3.52, "cell_moment_muB": {"r²SCAN+rVV10": 0.0, "HSE06+rVV10": 0.0, "rev-vdW-DF2": 0.0, "RPBE": 0.0}, "highest_filled_and_lowest_empty_level_from_the_upper_vacuum_eV": {"r²SCAN+rVV10": [-4.87, -4.3], "HSE06+rVV10": [-4.99, -4.15]}}, "top_of_the_path": {"height_A": -1.62, "nearest_neighbours_A": {"S": [2.4, 2.53, 2.62, 2.65], "Zr": [3.1, 3.23]}, "guest_hirshfeld_moment_muB": 0.29, "guest_bader_charge_e": 1.52, "sheet_bonds_opened": ["S–Zr from 2.61 to 3.55 Å", "S–Zr from 2.54 to 4.54 Å"], "largest_move_of_a_sheet_atom_A": 2.04, "cell_moment_muB": {"r²SCAN+rVV10": 0.0, "HSE06+rVV10": 0.0, "rev-vdW-DF2": 0.0, "RPBE": 0.0}, "about_the_moments": "On the finer k-mesh r²SCAN+rVV10 gives the cell 1.33 μB, so these moments, and the splitting of any levels, come partly from the coarser one.", "highest_filled_and_lowest_empty_level_from_the_upper_vacuum_eV": {"r²SCAN+rVV10": [-5.05, -4.92], "HSE06+rVV10": [-5.11, -4.78]}, "energy_of_bending_the_sheet_alone_eV": 3.98}, "path": {"about": "From above to below, in r²SCAN+rVV10, without the finer mesh. Energies count from the landing from above, and the images' include the smearing's entropy.", "steps": [{"minimum_eV": 0.0, "height_A": 2.33, "nearest_neighbours_A": {"S": [2.43, 2.43], "Zr": [3.08, 3.08, 3.43]}}, {"hop": "climbed", "top_eV": 0.33, "images_height_A": [2.33, 2.22, 2.11, 1.81, 1.49], "images_eV": [0.0, 0.13, 0.15, 0.33, -0.19], "images_cell_moment_muB": [0.0, 0.0, 0.0, 2.0, 2.0]}, {"minimum_eV": -0.19, "height_A": 1.49, "nearest_neighbours_A": {"S": [2.43, 2.56, 2.71, 2.71], "Zr": [3.06, 3.19, 3.19]}}, {"hop": "climbed", "top_eV": 1.07, "images_height_A": [1.49, 1.51, 1.27, 1.55, 1.61, 1.4, 0.76, 0.08, -0.85], "images_eV": [-0.19, -0.04, 0.9, 0.59, 0.15, 0.97, 1.07, 0.64, 0.39], "images_cell_moment_muB": [2.0, 2.0, 2.0, 2.0, 2.0, 2.0, 2.0, 2.0, 2.0], "its_dips_relaxed": [{"minimum_eV": -1.14, "height_A": 2.49, "nearest_neighbours_A": {"S": [2.42, 2.43, 2.44], "Zr": [3.07, 3.18, 3.19]}}]}, {"minimum_eV": 0.39, "height_A": -0.85, "nearest_neighbours_A": {"S": [2.46, 2.49, 2.53, 2.56, 2.7], "Zr": [3.07, 3.37, 3.4]}}, {"hop": "climbed", "images_height_A": [-0.85, -0.96, -1.55, -1.62, -2.08, -1.99, -2.1, -2.25], "images_eV": [0.39, 0.79, 0.82, 1.14, 0.93, 0.59, -0.12, -0.79], "images_cell_moment_muB": [2.0, 2.0, 2.0, 0.0, 0.0, 0.0, 0.0, 0.0]}, {"minimum_eV": -0.79, "height_A": -2.25, "nearest_neighbours_A": {"S": [2.43, 2.43, 2.43], "Zr": [3.11, 3.11, 3.11]}}], "crosses_this_far_from_the_axis_A": 1.6, "higher_paths_tops_eV": [1.47, 1.47]}, "structures": {"about": "Cartesian positions in Å, from r²SCAN+rVV10, of the guest and of 24 of the sheet's atoms about its way.", "cell": [[14.714, 0.0, 0.0], [-7.357, 12.742, 0.0], [0.0, 0.0, 17.0]], "empty": ["Zr -2.12 1.22 -0.30", "S -1.79 -1.03 -1.42", "S -1.84 3.08 1.37", "S -3.85 2.22 -1.59", "Zr 0.00 -2.44 -0.30", "S 1.75 -3.13 1.37", "S 0.00 -4.44 -1.59", "Zr 2.12 1.22 -0.30", "S 3.59 0.05 1.37", "S 1.79 -1.03 -1.42", "Zr 0.00 4.25 0.01", "S 1.84 3.08 1.37", "S 0.00 2.06 -1.42", "S -1.85 5.32 -1.41", "Zr 3.68 -2.12 0.01", "S 3.68 -4.26 -1.41", "Zr 5.59 1.06 0.07", "S 5.53 -1.05 -1.41", "Zr 3.71 4.32 0.07", "S 3.85 2.22 -1.59", "S 1.85 5.32 -1.41", "S -3.59 0.05 1.37", "Zr -3.68 -2.12 0.01", "S -1.75 -3.13 1.37"], "landing_from_above": ["Zr 1.35 -0.78 2.03", "Zr -2.04 1.18 -0.28", "S -1.86 -1.02 -1.56", "S -1.80 3.05 1.40", "S -3.84 2.22 -1.47", "Zr 0.06 -2.14 -0.42", "S 1.77 -3.09 1.42", "S 0.03 -4.42 -1.48", "Zr 1.88 1.01 -0.42", "S 3.57 0.01 1.42", "S 1.93 -1.12 -1.85", "Zr 0.02 4.25 0.01", "S 1.77 2.96 1.34", "S -0.05 2.12 -1.55", "S -1.88 5.29 -1.37", "Zr 3.63 -2.10 -0.17", "S 3.69 -4.33 -1.45", "Zr 5.48 1.04 0.06", "S 5.60 -1.03 -1.46", "Zr 3.69 4.21 0.11", "S 3.84 2.18 -1.48", "S 1.88 5.29 -1.38", "S -3.54 0.03 1.40", "Zr -3.68 -2.14 0.00", "S -1.68 -3.01 1.34"], "landing_from_below": ["Zr 0.00 0.00 -2.38", "Zr -1.94 1.12 -0.23", "S -1.99 -1.15 -1.60", "S -1.84 3.08 1.41", "S -3.73 2.16 -1.54", "Zr 0.00 -2.24 -0.23", "S 1.75 -3.13 1.41", "S 0.00 -4.31 -1.54", "Zr 1.94 1.12 -0.23", "S 3.59 0.05 1.41", "S 1.99 -1.15 -1.59", "Zr 0.00 4.23 0.01", "S 1.84 3.08 1.41", "S 0.00 2.30 -1.59", "S -1.86 5.34 -1.40", "Zr 3.67 -2.12 0.01", "S 3.69 -4.28 -1.40", "Zr 5.53 1.03 0.05", "S 5.56 -1.06 -1.40", "Zr 3.66 4.27 0.06", "S 3.73 2.16 -1.54", "S 1.86 5.34 -1.40", "S -3.59 0.05 1.41", "Zr -3.66 -2.11 0.01", "S -1.75 -3.13 1.41"], "deepest_minimum": ["Zr 1.88 -1.07 2.43", "Zr -2.06 0.95 0.18", "S -1.83 -0.93 -1.46", "S -1.79 3.20 1.34", "S -3.59 2.11 -1.45", "Zr 0.09 -2.02 -0.03", "S 1.85 -3.28 1.46", "S -0.03 -4.18 -1.53", "Zr 2.07 0.91 0.09", "S 3.87 0.01 1.56", "S 1.83 -0.97 -1.58", "Zr -0.01 4.61 0.24", "S 1.76 3.15 1.30", "S -0.05 0.11 1.51", "S -1.74 5.32 -1.44", "Zr 3.62 -2.07 -0.05", "S 3.67 -4.20 -1.60", "Zr 5.48 1.07 -0.10", "S 5.51 -1.03 -1.57", "Zr 3.69 4.26 -0.07", "S 3.65 2.14 -1.50", "S 1.74 5.32 -1.43", "S -3.79 -0.04 1.48", "Zr -3.66 -2.13 -0.12", "S -1.83 -3.13 1.38"], "top_of_the_path": ["Zr 1.25 0.52 -1.52", "Zr -2.19 1.21 0.05", "S -1.22 -0.44 -1.65", "S -2.14 3.24 1.68", "S -3.70 2.24 -1.51", "Zr 0.12 -2.33 -0.48", "S 1.74 -3.10 1.22", "S 0.02 -4.38 -1.77", "Zr 2.62 1.43 1.11", "S 4.14 -0.34 1.69", "S 2.06 -1.63 -2.20", "Zr -0.02 4.34 0.64", "S 2.09 3.72 2.04", "S 0.23 1.57 0.55", "S -1.71 5.10 -1.18", "Zr 3.60 -2.05 -0.17", "S 3.71 -4.34 -1.57", "Zr 5.65 0.97 -0.10", "S 5.46 -1.01 -1.65", "Zr 3.66 4.44 0.10", "S 3.33 2.07 -1.19", "S 1.61 5.07 -1.22", "S -3.74 -0.09 1.32", "Zr -3.90 -2.24 -0.17", "S -1.78 -3.00 1.04"]}, "run_times": ["relaxation with r²SCAN+rVV10 in our DFT code (3 atoms): 7 s on 8 vCPUs (AMD EPYC).", "starting structures, relaxed by the learned potential PET-MAD-S 1.6 (47 atoms): 32 s on 4 vCPUs (AMD EPYC).", "r²SCAN+rVV10 relaxations in our DFT code, with searches for lower electronic states, 32 runs (47 to 48 atoms): 45 to 1,433 s each on 16 vCPUs (AMD EPYC, AMD EPYC 9755, Intel Xeon).", "a search for resting places and paths, by the learned potential PET-MAD-S 1.6 (48 atoms): 529 s on 8 vCPUs (Intel Xeon).", "r²SCAN+rVV10 climbing elastic band in our DFT code, with a search for lower electronic states at its top, 8 runs (48 atoms): 534 to 2,832 s each on 16 vCPUs (AMD EPYC, Intel Xeon).", "single points in our DFT code, with searches for lower electronic states, by r²SCAN+rVV10, rev-vdW-DF2, RPBE, 6 runs (1 to 48 atoms): 140 to 1,846 s each on 16 vCPUs (AMD EPYC, Intel Xeon).", "HSE06+rVV10 single point in our DFT code, started from r²SCAN+rVV10's, with searches for lower electronic states, 4 runs (48 atoms): 22 to 32 s each on one H100.", "single points in our DFT code, with searches for lower electronic states, by r²SCAN+rVV10 (47 atoms): 106 s on 16 vCPUs (Intel Xeon).", "HSE06+rVV10 single point in our DFT code, started from r²SCAN+rVV10's, with searches for lower electronic states, 2 runs (1 to 47 atoms): 24 to 36 s each on one H200.", "r²SCAN+rVV10 single points of the free atom in our DFT code, from 2 starts of its spin, with searches for lower electronic states (1 atoms): 160 s on 8 vCPUs (Intel Xeon).", "rev-vdW-DF2 single points of the free atom in our DFT code, from 2 starts of its spin, with searches for lower electronic states (1 atoms): 64 s on 8 vCPUs (AMD EPYC).", "RPBE single points of the free atom in our DFT code, from 2 starts of its spin, with searches for lower electronic states (1 atoms): 135 s on 8 vCPUs (Intel Xeon).", "HSE06+rVV10 single points of the free atom in our DFT code, from 2 starts of its spin, with searches for lower electronic states (1 atoms): 110 s on 8 vCPUs (AMD EPYC).", "r²SCAN+rVV10 relaxation of the solid metal in our DFT code (2 atoms): 32 s on 8 vCPUs (Intel Xeon)."]}